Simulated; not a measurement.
{"formula": "Eu2Ir3Ga9", "space_group": "Cmcm", "property": "Mössbauer parameters", "of": {"nucleus": "193Ir"}, "method": {"name": "r²SCAN", "program": "dft", "known_error": "These runs use the DFT code's usual PAW data, as the ground state did."}, "notes": ["The hyperfine field rests on the calculated magnetic order, leaves out its orbital and dipolar parts, which can be as large, and isn't given as a value. It has hardly been tested at this nucleus, and may be several times off.", "Spin–orbit coupling is left out, which can move the gradients at and beside Eu and Ir. In our tests it moved some heavy elements' by next to nothing, and Bi's in Bi₂Se₃ by over half.", "The gradients are those of the magnetic state, whose order, uneven filling of the orbitals or slight distortion can give a site a gradient or an asymmetry that the structure's symmetry forbids.", "The remaining notes are on the crystal's structure and ground state.", "r²SCAN puts Eu's filled 4f levels too high, which narrows the gap of a compound of divalent Eu or closes it, and its volume can be 5% too small. It also binds trivalent Eu too weakly, by about 0.6 eV for each Eu atom beyond its usual error, in our test against measurement.", "r²SCAN can choose the wrong magnetic order in a metal."], "caution": "Some of these results are doubtful; see the notes after them.", "structure": {"cell": {"a": 13.029, "b": 7.568, "c": 9.688}, "sites": [["Eu", "8g", 0.1647, 0.1672, 0.25], ["Ir", "4a", 0, 0, 0], ["Ir", "8e", 0.3294, 0, 0], ["Ga", "4c", 0, 0.8701, 0.25], ["Ga", "8f", 0, 0.3358, 0.0608], ["Ga", "8g", 0.1033, 0.5611, 0.25], ["Ga", "16h", 0.1654, 0.1688, 0.574]], "relaxed_in": "r²SCAN", "starting_structure": "a calculated one from the Materials Project"}, "values": {"sites": {"Ir1": {"isomer_shift_mm_per_s": -0.26, "quadrupole_splitting_mm_per_s": 0.53, "Vzz_1e21_V_per_m2": 3.36, "asymmetry": 0.32, "Vzz_axis": "at 37° to its shortest bond (to Ga)", "contact_hyperfine_field_T": null}, "Ir2": {"isomer_shift_mm_per_s": -0.22, "quadrupole_splitting_mm_per_s": -0.33, "Vzz_1e21_V_per_m2": -2.08, "asymmetry": 0.53, "Vzz_axis": "at 73° to its shortest bond (to Ga)", "contact_hyperfine_field_T": null}}, "mean_isomer_shift_mm_per_s": -0.24}, "ground_state": {"method": "r²SCAN", "program": "dft", "energy_above_hull_meV_per_atom": 0, "magnetic_order": "antiferromagnetic"}, "notes_on_the_results": {"notes": ["The parameters are for atoms at rest. Velocities are for the γ ray of 73 keV. The splitting has the sign of eQVzz, for the ground level's tabulated quadrupole moment Q of +751 mb (Stone, IAEA, INDC(NDS)-0833, 2021). A site's number counts its element's sites in the structure's order.", "At Ir1, a coarser mesh of k-points changes the quadrupole splitting by 0.03 mm/s.", "At Ir1 the calculation gives a contact hyperfine field of zero.", "At Ir2, a coarser mesh of k-points changes the quadrupole splitting by 0.08 mm/s.", "At Ir2 the calculation gives a contact hyperfine field of size 2.0 T.", "By Löwdin's projections in the DFT code, Ir1's d orbitals hold 8.08 electrons, and dxy + dx²−y² − (dxz + dyz)/2 − dz² is −0.02, with z along the axis of Vzz; Ir2's d orbitals hold 8.07 electrons, and dxy + dx²−y² − (dxz + dyz)/2 − dz² is 0.00, with z along the axis of Vzz. These counts move charge from anions to cations, so they compare only between sites with like neighbours, and to about 0.03 electron. A positive imbalance makes Vzz more positive, but uneven p orbitals, which aren't counted, often outweigh it.", "The isomer shift is against Ir metal, from the density at the nucleus by a straight line that is fitted to the measured shifts of 7 sites. So few sites make the known error itself unsure, and five of them are complex ions, which we calculated in salts of our own choice."]}, "run_times": {"this_property": ["r²SCAN single point with electric field gradients (28 atoms, 240 k-points, spin-polarised): 5.3 min on 16 vCPUs (Intel Xeon).", "r²SCAN single point with electric field gradients on a coarser k-mesh as a check (28 atoms, 144 k-points, spin-polarised): 2.3 min on 16 vCPUs (Intel Xeon).", "r²SCAN single point (28 atoms, 192 k-points, spin-polarised): 3.2 min on 16 vCPUs (AMD EPYC).", "Together these used 2.9 vCPU-hours."]}}